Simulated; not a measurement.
{"formula": "Y2CuZn", "space_group": "P4/mmm", "property": "electric field gradients and quadrupole couplings", "method": {"name": "r²SCAN", "program": "dft", "known_error": "In our tests on 74 crystals, 83 quadrupole couplings of various elements lay typically 10% from the measured ones, and within 25% four times in five, though small ones can be far off."}, "notes": ["The gradients are for atoms at rest. Vzz is the tensor's principal value of largest size. A coupling is the size of eQVzz/h, for the isotope's tabulated quadrupole moment Q (Stone, IAEA, INDC(NDS)-0833, 2021)."], "caution": "Some of these results are doubtful; see the notes after them.", "structure": {"cell": {"a": 3.508, "c": 7.045}, "sites": [["Y", "2g", 0, 0, 0.2422], ["Cu", "1c", 0.5, 0.5, 0], ["Zn", "1d", 0.5, 0.5, 0.5]], "relaxed_in": "r²SCAN", "starting_structure": "a calculated one from the Alexandria database"}, "values": {"sites": {"Y": {"Vzz_1e21_V_per_m2": 0.08, "asymmetry": 0.0}, "Cu": {"Vzz_1e21_V_per_m2": -0.14, "asymmetry": 0.0, "Vzz_axis": "along c", "isotope": "63Cu", "quadrupole_coupling_size_MHz": 0.761, "highest_NQR_line_MHz": 0.38}, "Zn": {"Vzz_1e21_V_per_m2": -0.28, "asymmetry": 0.0, "isotope": "67Zn", "quadrupole_coupling_size_MHz": 0.815, "highest_NQR_line_MHz": 0.244}}}, "ground_state": {"method": "r²SCAN", "program": "dft", "energy_above_hull_meV_per_atom": 13, "magnetic_order": "none"}, "notes_on_the_results": {"notes": ["At Cu, a coarser mesh of k-points changes the gradient by 17%.", "By Löwdin's projections, Cu's d orbitals hold 9.70 electrons, and dxy + dx²−y² − (dxz + dyz)/2 − dz² is 0.00, with z along the axis of Vzz. These counts move charge from anions to cations, so they compare only between sites with like neighbours, and to about 0.03 electron. A positive imbalance makes Vzz more positive, but uneven p orbitals, which aren't counted, often outweigh it.", "At Y and Zn, a coarser mesh of k-points may change the gradient by up to a quarter, or by 0.04 × 10²¹ V/m² where it is small.", "The remaining notes are on the crystal's structure and ground state.", "Learned potentials relaxed some other structures of this formula and put them higher, and DFT didn't calculate them, so one may still be lower."]}, "run_times": {"this_property": ["r²SCAN single point with electric field gradients (4 atoms, 11,264 k-points): 17 s on 16 vCPUs (AMD EPYC).", "r²SCAN single point with electric field gradients (4 atoms, 4,536 k-points): 26 s on 4 vCPUs (AMD EPYC).", "r²SCAN single point (4 atoms, 2,352 k-points): 23 s on 4 vCPUs (AMD EPYC).", "Together these used 7.8 vCPU-minutes."]}}